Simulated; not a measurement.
{"formula": "In2S3", "space_group": "Pbam", "property": "refractive index and optical absorption", "method": {"name": "r²SCAN+rVV10 by independent particles, moved to HSE06's gap, without excitons, local fields, phonons or spin–orbit coupling", "program": "dft", "known_error": "In our tests on 54 crystals with direct gaps over 1.2 eV, it missed the refractive index measured below the gap by 3% on average, while Abbe numbers were about a quarter too high, and absorption near the edge was often only half the measured."}, "notes": ["Local fields would lower the index and the absorption most for light polarised perpendicular to its layers. In our tests on four layered semiconductors, that index less the one within the layers was 0.2 to 0.6 too high, so a large birefringence may be half the real one, and a small one many times too small or of the wrong sign.", "The onsets share the error of HSE06's gap. In our tests on 150 semiconductors to which it gave 1 to 4 eV, HSE06 missed the measured gap by 0.3 eV on average, and was up to about 1 eV too narrow in ionic ones.", "The remaining notes are on the crystal's structure and ground state.", "The gap in r²SCAN+rVV10 is typically 20 to 30% too narrow, by our tests."], "values": {"refractive_index_at_long_wavelengths": 2.53, "electronic_permittivity": 6.39, "refractive_index_at_589_nm": 2.75, "refractive_index_at_589_nm_by_polarisation": {"along a": 2.75, "along b": 2.78, "along c": 2.73}, "birefringence_at_long_wavelengths": 0.127, "birefringence_at_589_nm": 0.052, "abbe_number": null, "onset_of_direct_absorption_at_1_per_μm_eV": 2.28, "onset_above_band_gap_eV": 0.17, "onset_of_direct_absorption_at_10_per_μm_eV": 3.44, "direct_absorption_at_589_nm_per_μm": 0, "efficiency_of_an_ideal_solar_cell_0.5_μm_thick_by_direct_absorption_percent": 15.7}, "measured": ["Measured on In2S3 (β, I41/amd): electronic permittivity 6.5 (300 K, n-type).", "Measured on In2S3 (I41/amd): electronic permittivity 6.5.", "Measured on In2S3 (γ, P-3m1): refractive index 3.06 (300 K, As-doped).", "Measured on In2S3 (γ, P-3m1): refractive index 2.84 (300 K, Sb-doped)."], "structure": {"cell": {"a": 9.534, "b": 13.2, "c": 3.796}, "sites": [["In", "4g", 0.2414, 0.2411, 0], ["In", "4h", 0.2211, 0.9633, 0.5], ["S", "4g", 0.0726, 0.8804, 0], ["S", "4g", 0.1661, 0.5695, 0], ["S", "4h", 0.1061, 0.3119, 0.5]], "relaxed_in": "r²SCAN+rVV10", "starting_structure": "a calculated one from the Open Quantum Materials Database"}, "ground_state": {"method": "r²SCAN+rVV10", "program": "dft", "energy_above_hull_meV_per_atom": 73, "magnetic_order": "none"}, "notes_on_the_results": {"notes": ["Every transition is moved up by 0.47 eV, which makes the least direct gap 2.11 eV, as in HSE06. That is also its band gap.", "The transition across r²SCAN+rVV10's least direct gap, at Γ, is allowed: its Kane energy 2|p|²/m is 2.16 eV, as a mean over polarisations (6.5 along a, 0.00 along b and 0.00 along c). That is summed over the 2 transitions within about 0.03 eV of the lowest.", "Some polarisation reaches 1 per μm at 2.13 eV, and at 2.68 eV all of them do, a spread of 0.55 eV. By axis, it is first reached at 2.13 eV along a, 2.68 eV along b and 2.68 eV along c.", "Up to 9 eV, the mean ε₂, smoothed by 0.1 eV, has a peak of 11 at 6.1 eV.", "The mean index rises by 0.1672 from 656 to 486 nm, for an Abbe number of 10.5, which doesn't count, since the crystal absorbs at or near those wavelengths.", "Sunlight (AM1.5G) offers 12.4 mA/cm² above the band gap of 2.11 eV, of which a film 500 nm thick on a mirror, with no reflection at its front, absorbs 9.5. With only the radiative loss of a perfect absorber with that gap, a film's efficiency would be 15.7%.", "The remaining notes are on the crystal's structure and ground state.", "The crystal's relaxation began in space group P2_1/c with 20 atoms in the primitive cell, and ended within 0.03 Å of the higher symmetry of space group Pbam.", "The crystal lies 73 meV per atom above another structure of this formula, a measured one (COD 4000813) in space group I4_1/amd."]}, "run_times": {"this_property": ["HSE06 single point with band energies (20 atoms, 24 k-points, bands at 6 k-points): 15 s on 32 vCPUs (AMD EPYC).", "r²SCAN+rVV10 single point with independent-particle optics (20 atoms, 40 k-points, 176 bands, k·p interpolation between the k-points): 69 s on 16 vCPUs (Intel Xeon).", "r²SCAN+rVV10 single point with independent-particle optics (20 atoms, 40 k-points, 1 k-point for the optics, 35 empty bands): 32 s on 16 vCPUs (Intel Xeon).", "Together these used 35 vCPU-minutes."]}}